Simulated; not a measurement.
{"subject": "A step of wet etching: the Si–Si bond of Si(OH)₃–SiH₃, attacked in water by HF₂⁻, with 3 further water molecules", "context": "The cluster is a free molecule that stands for one site of silicon, with no lattice to hold it. The etchant is met in buffered and dilute HF. Clusters and etchants are crossed systematically, so this needn't be a workable etch, and one step's rate isn't a film's etch rate.", "cluster_smiles": "O[Si:1](O)(O)[SiH3:2]", "etchant_smiles": "[F-:3].F", "numbered_atoms": "1 is the centre, 2 leaves it, and 3 or an atom like it attacks. Protons on N, O, S and halogens are free to move, so the names are of the starting forms.", "total_charge": -1, "method": {"search": "A learned potential (OrbMol-v2), with a correction for the solvent that we fitted to DFT, searched at random for the complexes, intermediates and saddles, with protons passing directly or by way of the other molecules. It kept only paths on which the named etchant breaks the named bond, though a water may bind the centre too, and which leave the cluster's other bonds whole. So an attack by another of the molecules, on another bond or on a capping group may be faster. Most of that search ran on a quicker network that we taught to copy the potential, which then refined the lowest. All structures are closed shells, so no path by way of radicals, or of the solid's own electrons and holes, was searched.", "structures_and_vibrations": "B3LYP-D4 in PySCF, in a C-PCM continuum of water with SMD's radii (but at least 2 Å for metals), then converged the lowest candidates, followed each saddle downhill to both its ends by relaxations in short steps, and gave the vibrations, by differences of its forces. Its basis is def2-SVP on H to F, and def2-TZVP on heavier atoms without the main groups' f functions, with diffuse functions on N, chalcogens and halogens. Every structure, vibration and energy here is from DFT or beyond. ", "energies": "Final energies are single points by PySCF, in the def2-TZVPD basis with density fitting, in SMD's continuum of water at 25 °C, with SMD18's radii for Br and I and at least 2 Å for each metal. Elements past Kr have def2's scalar-relativistic core potentials, and there is no other relativity, no spin–orbit coupling and no counterpoise correction. The second continuum is C-PCM, with 1.2 times the van der Waals radii (1.32 Å for H, and at least 2.4 Å for metals) and no surface tensions. The values in a vacuum are on the same structures. There most ions with two or more negative charges don't bind their last electrons, which only the basis holds in. CCSD(T) is a composite estimate of its basis limit in a vacuum, with ωB97M-V's solvation energy added: Hartree–Fock in quadruple zeta, MP2's correlation extrapolated from triple and quadruple zeta (both by PySCF), and Psi4's DLPNO-CCSD(T) less its local MP2 in triple zeta, with its normal cut-offs, but for a tight one on pairs and looser ones on triples. The bases are jun-cc-pV(n+d)Z for H, B to F and Al to Cl, cc-pwCVnZ for the d block, and aug-cc-pwCVnZ less its highest diffuse shell for the heavier p block, with core potentials from Cu on. The d block's outer cores and the heavier p block's d shells are correlated, and other cores are frozen. On 14 small reactions of ours, the local approximation was 0.014 eV (0.6% of their mean size) from canonical CCSD(T) on average, and at most 0.04 eV (3%), and bound every complex a little too weakly.", "charges_and_bond_orders": "Charges, Wiberg's bond orders (both in intrinsic atomic orbitals) and frontier levels are ωB97M-V's in SMD. Atoms are numbered by their lines in that point's own structure, and angles are in degrees.", "free_energies": "A free energy adds to each method's energy the zero-point and thermal terms of a rigid rotor and harmonic oscillator, with Grimme's free-rotor entropy for soft modes, at 1 mol/L. Each state is the lowest arrangement that was found for it, with no symmetry number or entropy of conformers, so values are for one bond. Changes of conformer and of hydrogen bonds, the moves of protons away from an intermediate's centre or within the reactants' and products' complexes, and a metal's uptake of water are all taken to be fast.", "barriers_and_rates": "The barrier is the largest rise in free energy along the path, from the separate reactants, their complex, or any intermediate that is reached before that rise's top. B3LYP-D4, with estimated thermal terms, judges which minima off the path are so reached. But where such a minimum seemed deep enough to raise the barrier, and its way in lay within about 30 kJ/mol of that top, ωB97M-V at 25 °C settles it for all methods. Every method's barrier is along the path that is lowest by ωB97M-V, which needn't be its own lowest. Rates are Eyring's, with no tunnelling or recrossing. The continuum is that of pure water at 25 °C at every temperature, which is a rough stand-in for a hot or concentrated bath, and its own entropy is counted in the energy. Bringing molecules together costs a gas's entropy here, so a barrier from the separate reactants probably grows too fast with temperature, by roughly 15 kJ/mol in 100 K, and these rates give no reliable activation energy."}, "known_errors": "These calculations missed their check against measurements, in every method. On 31 measured rates of molecules in water, ωB97M-V's barriers are 13 kJ/mol (17%) off on average, which is over a hundredfold in rate. It orders 49 of 53 clearly different pairs of molecules' rates rightly, but its differences are about as far off as the measured ones are large. Against 19 etch rates of Si, Ge and their compounds, each taken as one site's barrier, it's 27 kJ/mol (30%) off, and orders only 16 of 21 clear pairs rightly, so it doesn't predict selectivities. Its 22 activation energies are 30 kJ/mol (51%) too low on average. No molecule tested an oxidation, fluoride's attack on Si, or any bond of Si or Ge but Si–O, and nothing tested HfO₂, ZrO₂, a low-k film or any III–V compound but AlN. For Si–Si and Si–H bonds, ωB97M-V's barriers are 4 kJ/mol (5%) off on average against five etch rates of silicon, in baths with no oxidant. In our own tests, three new searches in place of the one, with an earlier and less thorough way of following them up, moved 102 barriers by 4 kJ/mol (6%) on average, 13 of them by over 10, and by at most 26. Converging and vibrating the structures again in a triple-zeta basis on every atom moved 21 smaller cases' barriers by 1.2 kJ/mol (1.4%) on average, and by at most 4. The forces leave out the grid's response. Adding it, on a finer grid, moved 34 structures' free energies by 0.3 kJ/mol on average (0.4% of a typical barrier), and by at most 3.", "separate_reactants": {"about": "The zero of every level is the cluster alone at 1 mol/L, and the etchant together with its waters at 1 mol/L, each in the continuum. The etchant's waters are arranged as in a further search, for forms with fewer hydrogen bonds, whose softer vibrations lower the free energy. ", "cluster": {"centre": "Si2", "centre's_charge": 1.56, "centre's_neighbours": [{"atoms": "Si2–Si5", "group": "SiH₃, which leaves", "length_ang": 2.341, "bond_order": 0.9, "charge": 0.3}, {"atoms": "Si2–O1", "group": "OH", "length_ang": 1.649, "bond_order": 0.74, "charge": -0.91, "hydrogen_bonds_accepted": 0, "angle_from_the_leaving_atom": 114}, {"atoms": "Si2–O3", "group": "OH", "length_ang": 1.648, "bond_order": 0.76, "charge": -0.91, "hydrogen_bonds_accepted": 0, "angle_from_the_leaving_atom": 105}, {"atoms": "Si2–O4", "group": "OH", "length_ang": 1.649, "bond_order": 0.74, "charge": -0.91, "hydrogen_bonds_accepted": 0, "angle_from_the_leaving_atom": 114}], "highest_filled_eV": -10.131, "lowest_empty_eV": 0.69}, "etchant_with_its_waters": {"molecules": "HF₂⁻ + 3 H₂O", "highest_filled_eV": -11.33, "imaginary_modes_counted_as_real_per_cm": ["52i"]}}, "mechanism": "associative: the centre takes a new group, and the bond breaks afterwards", "lowest_path_found": [{"point": "the reactants' complex", "molecules": "Si₂H₆O₃ + HF₂⁻ + 3 H₂O", "free_energy_at_25_C_kJ_per_mol": {"ωB97M-V": 19.4, "PBE0-D3(BJ)": 13.0, "r²SCAN-D4": 8.0, "LC-ωPBE-D3(BJ)": 23.9, "CCSD(T)": 24.2, "ωB97M-V in C-PCM": 10.9}, "energy_without_thermal_terms_by_ωB97M-V_kJ_per_mol": -59.0, "centre": "Si2", "centre's_charge": 1.52, "centre's_neighbours": [{"atoms": "Si2–Si5", "group": "SiH₃, which leaves", "length_ang": 2.339, "bond_order": 0.92, "charge": 0.31}, {"atoms": "Si2–O1", "group": "OH", "length_ang": 1.644, "bond_order": 0.77, "charge": -0.94, "hydrogen_bonds_accepted": 0, "angle_from_the_leaving_atom": 108}, {"atoms": "Si2–O3", "group": "OH", "length_ang": 1.641, "bond_order": 0.78, "charge": -0.94, "hydrogen_bonds_accepted": 0, "angle_from_the_leaving_atom": 107}, {"atoms": "Si2–O4", "group": "OH", "length_ang": 1.658, "bond_order": 0.72, "charge": -0.91, "hydrogen_bonds_accepted": 1, "angle_from_the_leaving_atom": 112}]}, {"point": "saddle 1", "what": "Between the two ends of its descents, Si2–F7 forms.", "unstable_mode_per_cm": "107i", "that_mode_mostly_changes": ["Si2–F7"], "free_energy_at_25_C_kJ_per_mol": {"ωB97M-V": 56.5, "PBE0-D3(BJ)": 57.8, "r²SCAN-D4": 48.2, "LC-ωPBE-D3(BJ)": 63.7, "CCSD(T)": 67.9, "ωB97M-V in C-PCM": 53.1}, "energy_without_thermal_terms_by_ωB97M-V_kJ_per_mol": -26.9, "centre": "Si2", "centre's_charge": 1.55, "centre's_neighbours": [{"atoms": "Si2–Si5", "group": "SiH₃, which leaves", "length_ang": 2.334, "bond_order": 0.89, "charge": 0.28}, {"atoms": "Si2–O1", "group": "OH", "length_ang": 1.677, "bond_order": 0.68, "charge": -0.95, "hydrogen_bonds_accepted": 0, "angle_from_the_leaving_atom": 106}, {"atoms": "Si2–O3", "group": "OH", "length_ang": 1.659, "bond_order": 0.73, "charge": -0.92, "hydrogen_bonds_accepted": 0, "angle_from_the_leaving_atom": 116}, {"atoms": "Si2–O4", "group": "OH", "length_ang": 1.68, "bond_order": 0.68, "charge": -0.88, "hydrogen_bonds_accepted": 1, "angle_from_the_leaving_atom": 119}, {"atoms": "Si2–F7", "group": "F", "length_ang": 2.298, "bond_order": 0.17, "charge": -0.72, "hydrogen_bonds_accepted": 1, "angle_from_the_leaving_atom": 76}]}, {"point": "intermediate 1", "what": "an adduct", "molecules": "Si₂H₆O₃F⁻ + HF + 3 H₂O", "free_energy_at_25_C_kJ_per_mol": {"ωB97M-V": 36.8, "PBE0-D3(BJ)": 38.3, "r²SCAN-D4": 30.9, "LC-ωPBE-D3(BJ)": 44.6, "CCSD(T)": 41.9, "ωB97M-V in C-PCM": 26.2}, "energy_without_thermal_terms_by_ωB97M-V_kJ_per_mol": -44.9, "centre": "Si2", "centre's_charge": 1.56, "centre's_neighbours": [{"atoms": "Si2–Si5", "group": "SiH₃, which leaves", "length_ang": 2.353, "bond_order": 0.87, "charge": 0.27}, {"atoms": "Si2–O1", "group": "OH", "length_ang": 1.769, "bond_order": 0.54, "charge": -0.86, "hydrogen_bonds_accepted": 1, "angle_from_the_leaving_atom": 93}, {"atoms": "Si2–O3", "group": "OH", "length_ang": 1.696, "bond_order": 0.67, "charge": -0.88, "hydrogen_bonds_accepted": 1, "angle_from_the_leaving_atom": 121}, {"atoms": "Si2–O4", "group": "OH", "length_ang": 1.697, "bond_order": 0.67, "charge": -0.88, "hydrogen_bonds_accepted": 1, "angle_from_the_leaving_atom": 122}, {"atoms": "Si2–F7", "group": "F", "length_ang": 1.782, "bond_order": 0.43, "charge": -0.67, "hydrogen_bonds_accepted": 0, "angle_from_the_leaving_atom": 86}]}, {"point": "saddle 2", "what": "Between the two ends of its descents, Si2–Si5 breaks and H13 moves from O4 to Si5.", "unstable_mode_per_cm": "74i", "that_mode_mostly_changes": ["Si5–H13", "Si2–Si5"], "free_energy_at_25_C_kJ_per_mol": {"ωB97M-V": 55.7, "PBE0-D3(BJ)": 57.4, "r²SCAN-D4": 54.4, "LC-ωPBE-D3(BJ)": 79.4, "CCSD(T)": 61.6, "ωB97M-V in C-PCM": 42.9}, "energy_without_thermal_terms_by_ωB97M-V_kJ_per_mol": -3.4, "centre": "Si2", "centre's_charge": 1.96, "centre's_neighbours": [{"atoms": "Si2–Si5", "group": "SiH₃, which leaves", "length_ang": 3.398, "bond_order": 0.14, "charge": -0.31}, {"atoms": "Si2–O1", "group": "OH", "length_ang": 1.632, "bond_order": 0.76, "charge": -0.9, "hydrogen_bonds_accepted": 0, "angle_from_the_leaving_atom": 79}, {"atoms": "Si2–O3", "group": "OH", "length_ang": 1.643, "bond_order": 0.72, "charge": -0.88, "hydrogen_bonds_accepted": 1, "angle_from_the_leaving_atom": 79}, {"atoms": "Si2–O4", "group": "OH", "length_ang": 1.642, "bond_order": 0.72, "charge": -0.88, "hydrogen_bonds_accepted": 1, "angle_from_the_leaving_atom": 78}, {"atoms": "Si2–F6", "group": "F", "length_ang": 1.612, "bond_order": 0.61, "charge": -0.59, "hydrogen_bonds_accepted": 0, "angle_from_the_leaving_atom": 179}], "other_changing_bonds": [{"atoms": "Si5–H13", "length_ang": 2.715, "bond_order": 0.04}], "other_imaginary_modes_counted_as_real_per_cm": ["13i", "7i"]}, {"point": "the products' complex", "molecules": "SiH₃O₃F + SiH₄ + F⁻ + 3 H₂O", "free_energy_at_25_C_kJ_per_mol": {"ωB97M-V": -114.8, "PBE0-D3(BJ)": -96.4, "r²SCAN-D4": -117.0, "LC-ωPBE-D3(BJ)": -96.2, "CCSD(T)": -110.4, "ωB97M-V in C-PCM": -116.9}, "energy_without_thermal_terms_by_ωB97M-V_kJ_per_mol": -179.4, "centre": "Si2", "centre's_charge": 1.99, "centre's_neighbours": [{"atoms": "Si2–Si5", "group": "SiH₄, which leaves", "length_ang": 4.191, "bond_order": 0, "charge": 0.57}, {"atoms": "Si2–O1", "group": "OH", "length_ang": 1.628, "bond_order": 0.77, "charge": -0.94, "hydrogen_bonds_accepted": 0}, {"atoms": "Si2–O3", "group": "OH", "length_ang": 1.624, "bond_order": 0.77, "charge": -0.95, "hydrogen_bonds_accepted": 0}, {"atoms": "Si2–O4", "group": "OH", "length_ang": 1.626, "bond_order": 0.77, "charge": -0.94, "hydrogen_bonds_accepted": 0}, {"atoms": "Si2–F6", "group": "F", "length_ang": 1.607, "bond_order": 0.62, "charge": -0.59, "hydrogen_bonds_accepted": 0}], "imaginary_modes_counted_as_real_per_cm": ["23i"]}], "barrier": {"at_25_C_kJ_per_mol": {"ωB97M-V": 56.5, "PBE0-D3(BJ)": 57.8, "r²SCAN-D4": 54.4, "LC-ωPBE-D3(BJ)": 79.4, "CCSD(T)": 67.9, "ωB97M-V in C-PCM": 53.1}, "range_over_the_methods_kJ_per_mol": 26.3, "that_range_as_percent_of_ωB97M-V's_barrier": 47, "by_ωB97M-V_it_runs": "from the separate reactants to saddle 1", "its_parts_by_ωB97M-V_kJ_per_mol": {"energy_in_a_vacuum": -92.0, "the_continuum": 65.1, "zero_point_energy": 17.8, "thermal_enthalpy": -8.6, "minus_T_times_entropy": 74.2}, "the_same_rise_by_the_structures'_B3LYP-D4_kJ_per_mol": 62.4}, "rates": [{"celsius": 25, "barrier_by_ωB97M-V_kJ_per_mol": 56.5, "log10_of_the_rate_per_second_with_1_mol_per_L_of_etchant": {"ωB97M-V": 2.9, "PBE0-D3(BJ)": 2.7, "r²SCAN-D4": 3.3, "LC-ωPBE-D3(BJ)": -1.1, "CCSD(T)": 0.9, "ωB97M-V in C-PCM": 3.5}, "log10_of_the_dilute_rate_constant_from_the_separate_reactants_by_ωB97M-V_L_per_mol_s": 2.9}, {"celsius": 80, "barrier_by_ωB97M-V_kJ_per_mol": 69.5, "log10_of_the_rate_per_second_with_1_mol_per_L_of_etchant": {"ωB97M-V": 2.6, "PBE0-D3(BJ)": 2.4, "r²SCAN-D4": 3.3, "LC-ωPBE-D3(BJ)": -0.4, "CCSD(T)": 0.9, "ωB97M-V in C-PCM": 3.1}}], "another_path": {"mechanism": "associative: the centre takes a new group, and the bond breaks afterwards", "points": ["the reactants' complex", "saddle 1", "intermediate 1", {"point": "saddle 3", "what": "Between the two ends of its descents, Si2–Si5 breaks.", "unstable_mode_per_cm": "122i", "that_mode_mostly_changes": ["Si2–Si5"], "free_energy_at_25_C_kJ_per_mol": {"ωB97M-V": 65.2, "PBE0-D3(BJ)": 65.6, "r²SCAN-D4": 58.8, "LC-ωPBE-D3(BJ)": 89.9, "CCSD(T)": 74.5, "ωB97M-V in C-PCM": 57.3}, "energy_without_thermal_terms_by_ωB97M-V_kJ_per_mol": -10.3, "centre": "Si2", "centre's_charge": 1.9, "centre's_neighbours": [{"atoms": "Si2–Si5", "group": "SiH₃, which leaves", "length_ang": 3.208, "bond_order": 0.24, "charge": -0.24}, {"atoms": "Si2–O1", "group": "OH", "length_ang": 1.643, "bond_order": 0.75, "charge": -0.9, "hydrogen_bonds_accepted": 0, "angle_from_the_leaving_atom": 80}, {"atoms": "Si2–O3", "group": "OH", "length_ang": 1.634, "bond_order": 0.75, "charge": -0.9, "hydrogen_bonds_accepted": 1, "angle_from_the_leaving_atom": 88}, {"atoms": "Si2–O4", "group": "OH", "length_ang": 1.657, "bond_order": 0.71, "charge": -0.88, "hydrogen_bonds_accepted": 1, "angle_from_the_leaving_atom": 79}, {"atoms": "Si2–F6", "group": "F", "length_ang": 1.635, "bond_order": 0.57, "charge": -0.62, "hydrogen_bonds_accepted": 0, "angle_from_the_leaving_atom": 174}]}, {"point": "intermediate 2", "what": "an intermediate with the bond broken and a new group on the centre", "molecules": "SiH₃O₃F + SiH₃⁻ + F⁻ + H₃O⁺ + 2 H₂O", "free_energy_at_25_C_kJ_per_mol": {"ωB97M-V": 45.2, "PBE0-D3(BJ)": 40.8, "r²SCAN-D4": 29.9, "LC-ωPBE-D3(BJ)": 67.9, "CCSD(T)": 56.7, "ωB97M-V in C-PCM": 38.8}, "energy_without_thermal_terms_by_ωB97M-V_kJ_per_mol": -27.2, "centre": "Si2", "centre's_charge": 2.0, "centre's_neighbours": [{"atoms": "Si2–Si5", "group": "SiH₃, which leaves", "length_ang": 4.549, "bond_order": 0, "charge": -0.26}, {"atoms": "Si2–O1", "group": "OH", "length_ang": 1.618, "bond_order": 0.79, "charge": -0.94, "hydrogen_bonds_accepted": 0, "angle_from_the_leaving_atom": 69}, {"atoms": "Si2–O3", "group": "OH", "length_ang": 1.613, "bond_order": 0.8, "charge": -0.95, "hydrogen_bonds_accepted": 0, "angle_from_the_leaving_atom": 137}, {"atoms": "Si2–O4", "group": "OH", "length_ang": 1.637, "bond_order": 0.73, "charge": -0.89, "hydrogen_bonds_accepted": 1, "angle_from_the_leaving_atom": 44}, {"atoms": "Si2–F6", "group": "F", "length_ang": 1.61, "bond_order": 0.62, "charge": -0.59, "hydrogen_bonds_accepted": 0, "angle_from_the_leaving_atom": 115}]}, {"point": "saddle 4", "what": "Between the two ends of its descents, H11 moves from O1 to Si5.", "unstable_mode_per_cm": "1078i", "that_mode_mostly_changes": ["O1–H11", "Si5–H11"], "free_energy_at_25_C_kJ_per_mol": {"ωB97M-V": 45.0, "PBE0-D3(BJ)": 41.1, "r²SCAN-D4": 26.5, "LC-ωPBE-D3(BJ)": 66.1, "CCSD(T)": 54.8, "ωB97M-V in C-PCM": 43.4}, "energy_without_thermal_terms_by_ωB97M-V_kJ_per_mol": -17.7, "note": "By ωB97M-V, with the thermal terms, it lies under a neighbouring minimum, and so is no barrier from that side.", "centre": "Si2", "centre's_charge": 1.96, "centre's_neighbours": [{"atoms": "Si2–Si5", "group": "SiH₃, which leaves", "length_ang": 4.027, "bond_order": 0, "charge": -0.02}, {"atoms": "Si2–O1", "group": "OH", "length_ang": 1.596, "bond_order": 0.9, "charge": -1.03, "hydrogen_bonds_accepted": 0, "angle_from_the_leaving_atom": 44}, {"atoms": "Si2–O3", "group": "OH", "length_ang": 1.645, "bond_order": 0.72, "charge": -0.92, "hydrogen_bonds_accepted": 1, "angle_from_the_leaving_atom": 88}, {"atoms": "Si2–O4", "group": "OH", "length_ang": 1.636, "bond_order": 0.75, "charge": -0.94, "hydrogen_bonds_accepted": 0, "angle_from_the_leaving_atom": 94}, {"atoms": "Si2–F6", "group": "F", "length_ang": 1.621, "bond_order": 0.6, "charge": -0.6, "hydrogen_bonds_accepted": 0, "angle_from_the_leaving_atom": 153}], "other_changing_bonds": [{"atoms": "O1–H11", "length_ang": 1.218, "bond_order": 0.4}, {"atoms": "Si5–H11", "length_ang": 1.86, "bond_order": 0.53}], "other_imaginary_modes_counted_as_real_per_cm": ["20i"]}, "the products' complex"], "barrier_at_25_C_kJ_per_mol": {"ωB97M-V": 65.2, "PBE0-D3(BJ)": 65.6, "r²SCAN-D4": 58.8, "LC-ωPBE-D3(BJ)": 89.9, "CCSD(T)": 74.5, "ωB97M-V in C-PCM": 57.3}}, "other_minima": [{"point": "intermediate 3", "what": "an adduct", "molecules": "Si₂H₇O₃F + F⁻ + 3 H₂O", "free_energy_at_25_C_kJ_per_mol": {"ωB97M-V": 36.8, "PBE0-D3(BJ)": 37.7, "r²SCAN-D4": 27.9, "LC-ωPBE-D3(BJ)": 43.3, "CCSD(T)": 44.6, "ωB97M-V in C-PCM": 28.8}, "energy_without_thermal_terms_by_ωB97M-V_kJ_per_mol": -48.5, "centre": "Si2", "centre's_charge": 1.56, "centre's_neighbours": [{"atoms": "Si2–Si5", "group": "SiH₃, which leaves", "length_ang": 2.35, "bond_order": 0.88, "charge": 0.27}, {"atoms": "Si2–O1", "group": "OH", "length_ang": 1.676, "bond_order": 0.71, "charge": -0.92, "hydrogen_bonds_accepted": 0, "angle_from_the_leaving_atom": 122}, {"atoms": "Si2–O3", "group": "OH", "length_ang": 1.688, "bond_order": 0.68, "charge": -0.88, "hydrogen_bonds_accepted": 1, "angle_from_the_leaving_atom": 120}, {"atoms": "Si2–O4", "group": "OH₂", "length_ang": 1.853, "bond_order": 0.44, "charge": -0.77, "hydrogen_bonds_accepted": 0, "angle_from_the_leaving_atom": 92}, {"atoms": "Si2–F6", "group": "F", "length_ang": 1.748, "bond_order": 0.46, "charge": -0.66, "hydrogen_bonds_accepted": 0, "angle_from_the_leaving_atom": 88}]}], "ways_into_side_wells": [{"from": "the reactants' complex", "to": "intermediate 3", "point": "saddle 5", "what": "Between the two ends of its descents, Si2–F7 forms and H17 moves from F6 to O1.", "unstable_mode_per_cm": "46i", "that_mode_mostly_changes": ["Si2–F7"], "free_energy_at_25_C_kJ_per_mol": {"ωB97M-V": 62.8, "PBE0-D3(BJ)": 64.1, "r²SCAN-D4": 56.9, "LC-ωPBE-D3(BJ)": 68.6, "CCSD(T)": 69.0, "ωB97M-V in C-PCM": 59.0}, "energy_without_thermal_terms_by_ωB97M-V_kJ_per_mol": -4.3, "centre": "Si2", "centre's_charge": 1.55, "centre's_neighbours": [{"atoms": "Si2–Si5", "group": "SiH₃, which leaves", "length_ang": 2.334, "bond_order": 0.89, "charge": 0.29}, {"atoms": "Si2–O1", "group": "OH", "length_ang": 1.673, "bond_order": 0.67, "charge": -0.86, "hydrogen_bonds_accepted": 1, "angle_from_the_leaving_atom": 109}, {"atoms": "Si2–O3", "group": "OH", "length_ang": 1.658, "bond_order": 0.72, "charge": -0.93, "hydrogen_bonds_accepted": 0, "angle_from_the_leaving_atom": 114}, {"atoms": "Si2–O4", "group": "OH", "length_ang": 1.655, "bond_order": 0.73, "charge": -0.93, "hydrogen_bonds_accepted": 0, "angle_from_the_leaving_atom": 115}, {"atoms": "Si2–F7", "group": "F", "length_ang": 2.477, "bond_order": 0.12, "charge": -0.74, "hydrogen_bonds_accepted": 1, "angle_from_the_leaving_atom": 76}], "other_changing_bonds": [{"atoms": "O1–H17", "length_ang": 1.409, "bond_order": 0.25}, {"atoms": "F6–H17", "length_ang": 1.012, "bond_order": 0.56}], "other_imaginary_modes_counted_as_real_per_cm": ["45i", "5i"]}], "net_reaction": {"about": "That bond's reaction with the neutral reagent, between separate molecules in the continuum with no explicit water, each at 1 mol/L but for water, which is pure. Against eight measured equilibria, ωB97M-V's net reactions are 28 kJ/mol (109%) too favourable for the four in which HF replaces a borate's OH, and 6 (47%) off on average for the rest. Against the NBS tables (Wagman et al., J. Phys. Chem. Ref. Data 11, Suppl. 2, 1982), ωB97M-V in SMD hydrates a lone HF 14 kJ/mol (43%) too weakly, and a water 4 kJ/mol (16%) too strongly, which by itself makes the side with HF too high.", "smiles": "F + O[Si](O)(O)[SiH3] >> O[Si](O)(O)F + [SiH4]", "free_energy_at_25_C_kJ_per_mol": {"ωB97M-V": -163.8, "PBE0-D3(BJ)": -142.8, "r²SCAN-D4": -160.7, "LC-ωPBE-D3(BJ)": -148.9, "CCSD(T)": -160.9, "ωB97M-V in C-PCM": -165.5}, "energy_without_thermal_terms_by_ωB97M-V_kJ_per_mol": -155.5}, "other_saddles_or_held_points": {"about": "These are the structures' own B3LYP-D4 energies, with no thermal terms, above the reactants' complex. None is on the paths above.", "list": [{"between": ["the products' complex", "intermediate 3"], "is_a_saddle": true, "energy_kJ_per_mol": 95.3, "changing_bonds_ang": ["Si–Si 3.16", "O–H 1.41", "F–H 1.01"]}]}, "starts_in_the_search": 8251, "series": ["Si–SiH₃, with OH or SiH₃ on the centre, in which what changes is the number of SiH₃ groups on the centre", "Si–SiH₃, with H or OH on the centre, in which what changes is the number of OH groups on the centre", "Si–SiH₃, with OH or F on the centre, in which what changes is the number of F groups on the centre", "M(OH)₃–M′H₃, in which what changes is the elements M and M′", "Si(OH)₃ bound to a larger piece of Si or SiGe, in which what changes is the group that leaves", "Si(OH)₃ bound to a substituted Si, in which what changes is the group that leaves", "Si(OH)₃ bound to a dopant, in which what changes is the group that leaves", "Si(OH)₃–SiH₃ with each etchant"], "structures_ang": {"the separate cluster": ["O -1.732 -1.015 0.006", "Si -0.203 -0.495 -0.323", "O 0.936 -1.598 0.124", "O -0.298 -0.325 -1.960", "Si 0.374 1.481 0.791", "H -1.951 -1.254 0.920", "H 0.886 -2.505 -0.220", "H 0.492 -0.037 -2.441", "H 0.319 1.281 2.263", "H -0.574 2.564 0.421", "H 1.750 1.904 0.418"], "the reactants' complex": ["O 1.863 0.566 -0.385", "Si 0.892 0.281 0.911", "O -0.073 1.551 1.293", "O -0.083 -1.019 0.583", "Si 2.273 -0.103 2.759", "F 0.769 0.232 -2.752", "F -1.130 1.544 -2.850", "O -2.821 -0.728 0.409", "O 0.260 -2.204 -1.800", "O -2.193 1.869 -0.336", "H 1.485 0.482 -1.300", "H -0.850 1.741 0.694", "H 0.094 -1.541 -0.249", "H 3.118 1.084 3.056", "H 1.460 -0.405 3.969", "H 3.173 -1.261 2.508", "H -0.265 0.944 -2.814", "H -1.858 -0.889 0.557", "H -3.224 -0.786 1.288", "H 0.469 -1.365 -2.278", "H 1.055 -2.752 -1.889", "H -2.565 0.981 -0.121", "H -1.847 1.778 -1.250"], "saddle 1": ["O 1.312 1.343 2.168", "Si 0.875 1.439 0.552", "O 1.523 2.929 0.218", "O 1.762 0.152 -0.064", "Si -1.456 1.312 0.505", "F 0.232 -1.157 3.046", "F 0.339 1.571 -1.679", "O 0.902 -2.199 0.991", "O -1.043 -2.547 -0.844", "O -0.385 -0.678 -2.727", "H 0.970 0.557 2.633", "H 1.366 3.163 -0.711", "H 1.669 0.101 -1.030", "H -2.036 1.170 1.874", "H -2.025 2.566 -0.060", "H -1.976 0.173 -0.293", "H -0.152 0.219 -2.346", "H 0.482 -1.652 2.168", "H 1.355 -1.428 0.565", "H 0.139 -2.383 0.375", "H -1.902 -2.281 -0.481", "H -1.118 -0.516 -3.339", "H -0.832 -1.852 -1.522"], "intermediate 1": ["O 0.692 -0.046 0.829", "Si -0.656 0.945 0.257", "O -1.741 -0.339 0.477", "O 0.044 1.097 -1.281", "Si -0.345 2.578 1.923", "F 2.886 0.907 0.986", "F -2.013 1.963 -0.291", "O -1.510 -2.973 -0.205", "O 1.344 -0.832 -2.700", "O 1.202 -2.455 -0.452", "H 0.833 -0.924 0.393", "H -2.651 -0.092 0.251", "H -0.491 1.633 -1.886", "H 0.742 2.311 2.908", "H -1.598 2.752 2.715", "H -0.052 3.911 1.318", "H 1.934 0.505 0.921", "H -1.723 -3.508 0.575", "H -1.620 -2.034 0.089", "H 0.910 -0.096 -2.200", "H 2.244 -0.521 -2.877", "H 0.272 -2.778 -0.430", "H 1.297 -2.002 -1.322"], "saddle 2": ["O -0.004 1.679 2.474", "Si 0.079 0.649 1.211", "O 0.086 1.328 -0.285", "O -0.758 -0.756 1.352", "Si -3.143 1.697 0.954", "F 1.600 0.127 1.319", "F 3.245 1.388 -3.251", "O 1.398 0.065 -2.398", "O 0.164 -3.112 0.195", "O 2.271 -2.242 -1.306", "H -0.875 2.093 2.599", "H -0.791 1.665 -0.548", "H -1.720 -0.594 1.269", "H -3.552 2.523 -0.259", "H -3.481 2.729 2.023", "H -4.411 0.861 1.069", "H 1.546 -2.582 -0.723", "H 1.726 -0.782 -1.988", "H 0.927 0.539 -1.676", "H -0.193 -2.315 0.647", "H 0.392 -3.726 0.910", "H 2.479 0.838 -2.881", "H 3.016 -2.071 -0.710"], "the products' complex": ["O -2.015 1.116 2.200", "Si -1.914 0.276 0.808", "O -0.955 -1.027 0.939", "O -1.557 1.206 -0.477", "Si -0.736 -1.211 -2.929", "F -3.402 -0.267 0.537", "F 1.450 -0.182 1.302", "O 2.882 -1.859 -0.174", "O 0.472 1.322 3.227", "O 1.095 1.608 -0.596", "H -1.146 1.269 2.663", "H 0.015 -0.818 1.080", "H -0.590 1.412 -0.616", "H -0.478 -2.171 -4.033", "H 0.407 -1.239 -1.987", "H -1.981 -1.603 -2.226", "H -0.884 0.150 -3.497", "H 2.355 -1.238 0.387", "H 2.356 -1.955 -0.982", "H 0.953 0.783 2.546", "H 0.844 2.215 3.154", "H 1.344 0.938 0.094", "H 1.484 1.277 -1.420"], "saddle 3": ["O -0.310 -2.381 2.085", "Si 0.457 -1.333 1.078", "O 0.088 -1.357 -0.513", "O 1.060 0.083 1.691", "Si -2.260 0.294 1.586", "F 1.885 -2.125 0.991", "F 0.010 1.471 -3.090", "O 1.764 0.170 -2.106", "O -1.880 -0.163 -1.884", "O 2.845 1.450 0.017", "H -1.209 -2.094 2.315", "H -0.722 -0.924 -0.897", "H 0.356 0.718 1.910", "H -2.191 1.625 2.324", "H -3.372 -0.343 2.408", "H -3.117 0.762 0.414", "H 3.758 1.192 0.220", "H 2.237 0.689 -1.399", "H 1.258 -0.507 -1.596", "H -2.413 0.332 -1.236", "H -1.337 0.511 -2.344", "H 0.799 0.936 -2.666", "H 2.294 0.994 0.691"], "intermediate 2": ["O 0.619 -0.760 2.052", "Si -0.830 -1.266 1.540", "O -0.849 -2.688 0.779", "O -1.600 -0.154 0.618", "Si -0.136 3.092 0.434", "F -1.698 -1.494 2.878", "F 1.009 -3.086 -0.943", "O 1.987 0.621 0.213", "O -1.212 -0.100 -2.129", "O 1.271 -0.919 -1.824", "H 1.207 -0.263 1.419", "H -0.134 -2.887 0.105", "H -1.495 0.801 0.830", "H -0.837 3.829 -0.701", "H -1.413 2.451 1.012", "H -0.097 4.250 1.425", "H 1.609 -0.325 -1.088", "H 1.437 1.482 0.221", "H 2.912 0.887 0.342", "H -1.774 -0.745 -2.585", "H -1.478 -0.146 -1.182", "H 0.334 -0.598 -2.017", "H 1.166 -1.983 -1.401"], "saddle 4": ["O -0.124 -2.018 1.609", "Si 1.235 -1.802 0.800", "O 0.998 -1.562 -0.810", "O 2.237 -0.632 1.353", "Si -2.106 0.334 1.499", "F 2.157 -3.128 0.934", "F -0.694 1.162 -2.867", "O 1.411 0.977 -1.734", "O -1.474 -1.291 -1.827", "O 1.261 1.901 0.842", "H -0.921 -1.097 1.593", "H 0.061 -1.569 -1.150", "H 1.937 0.301 1.242", "H -3.101 0.597 2.605", "H -3.012 0.374 0.285", "H -1.467 1.709 1.384", "H 1.677 2.703 1.196", "H 1.378 1.463 -0.874", "H 1.410 0.026 -1.458", "H -2.089 -1.093 -1.101", "H -1.324 -0.423 -2.258", "H 0.223 1.122 -2.377", "H 0.325 1.946 1.115"], "intermediate 3": ["O 1.069 -1.392 -2.071", "Si 0.926 -1.342 -0.402", "O -0.630 -1.377 0.250", "O 0.790 0.499 -0.569", "Si 2.798 -1.161 1.007", "F 1.064 -3.079 -0.273", "F 0.403 1.795 1.405", "O -2.132 2.268 1.600", "O -2.722 0.353 -0.306", "O -1.118 1.340 -2.261", "H 1.167 -2.291 -2.417", "H -0.924 -2.268 0.492", "H 0.141 0.834 -1.253", "H 3.259 0.226 1.292", "H 2.529 -1.813 2.321", "H 3.953 -1.887 0.403", "H 0.622 1.075 0.327", "H -1.146 2.101 1.579", "H -2.414 2.022 2.494", "H -2.611 1.038 0.397", "H -2.023 -0.309 -0.095", "H -1.825 1.061 -1.619", "H -1.178 2.307 -2.302"], "saddle 5": ["O 1.094 -0.388 0.285", "Si -0.505 -0.011 0.604", "O -1.243 -1.496 0.619", "O -0.325 0.680 2.097", "Si -1.300 1.412 -1.066", "F 3.048 -0.736 1.667", "F -2.823 0.503 1.308", "O -4.889 1.737 0.431", "O 2.073 -1.315 -1.981", "O 4.358 -1.867 -0.552", "H 2.227 -0.621 -2.640", "H -2.184 -1.364 0.836", "H -1.213 0.923 2.419", "H -2.502 0.848 -1.733", "H -0.277 1.636 -2.129", "H -1.646 2.747 -0.511", "H 2.201 -0.573 1.137", "H -4.087 1.250 0.792", "H -5.548 1.693 1.138", "H 2.963 -1.514 -1.596", "H 1.372 -0.710 -0.624", "H 4.051 -1.470 0.288", "H 5.154 -1.366 -0.789"]}, "run_times": ["search by a learned potential (OrbMol-v2) plus a model of solvation, 4 runs (11 to 23 atoms): 36 to 1,862 s each on 16 vCPUs (AMD EPYC).", "convergence of saddles, with the descents to their ends, by B3LYP-D4 in C-PCM water, in PySCF, 7 runs (23 atoms): 343 to 824 s each on 8 vCPUs (AMD EPYC, Intel Xeon).", "relaxation of the lowest candidates by B3LYP-D4 in C-PCM water, in PySCF, 6 runs (23 atoms): 140 to 889 s each on 8 vCPUs (AMD EPYC, Intel Xeon).", "vibrations by B3LYP-D4 in C-PCM water, in PySCF, 10 runs (23 atoms): 418 to 712 s each on 16 vCPUs (AMD EPYC, Intel Xeon).", "def2-TZVPD single points in PySCF, in four functionals in SMD water, and in ωB97M-V also in C-PCM and a vacuum, 17 runs (2 to 23 atoms): 11 to 725 s each on 4 vCPUs (AMD EPYC, Intel Xeon).", "relaxation of the lowest candidates by B3LYP-D4 in C-PCM water, in PySCF, 8 runs (2 to 12 atoms): 12 to 130 s each on 4 vCPUs (AMD EPYC, Intel Xeon).", "vibrations by B3LYP-D4 in C-PCM water, in PySCF, 7 runs (2 to 12 atoms): 7 to 189 s each on 4 vCPUs (AMD EPYC, Intel Xeon).", "search by a learned potential (OrbMol-v2) plus a model of solvation, 3 runs (2 to 8 atoms): 11 to 142 s each on 4 vCPUs (AMD EPYC)."]}